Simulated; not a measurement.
{"property": "how strain changes a hop's barrier", "host": "3C-SiC", "formula": "SiC", "defect": "an interstitial P", "symbol": "P_i", "method": "Plane-wave PAW DFT, in a supercell of 256 sites with one k-point away from Γ, Gaussian smearing of 0.01 eV and no symmetry, at 0 K and without vibrations, dispersion or spin–orbit coupling. The starts are the lowest form and the highest saddle of the lowest path for long-range travel that a search with elastic bands had found in r²SCAN, without strain and with an older build. r²SCAN relaxed the atoms to 0.005 eV/Å without strain, and to 0.01 at each strain of the series. The saddle, to twice those forces, came from a minimum-mode search that tested its curvature and order once but not its ends, and was mostly followed by relaxations across that mode and our own Newton steps along it. HSE06 and PBEsol each moved the atoms again, without strain. Each method has its own lattice and elastic constants, and its cutoff's middle is 450 eV in r²SCAN, 390 eV in HSE06 and 390 eV in PBEsol. Each relaxed cell was searched for lower electronic states, with an open shell's net spin held. A strained one starts from the unstrained structure and magnetic order, so another form may come lower under strain. Dipoles come from the stress less the perfect supercell's, averaged over the defect's own symmetry. Charged formation energies have Kumagai and Oba's correction, with r²SCAN's static permittivity and its slope in the strain. Their dipoles take the band edge's own slope, in place of the program's estimated offset. A barrier is a plain difference of energies.", "known_error": "This kind missed its check against measurements. The main methods missed five measured migration volumes, all small, by 93% of their mean size on average. Only one was in a host with a gap, germanium, where r²SCAN has the right sign but over twice the size. No saddle's anisotropy was checked. A migration volume can depend on the supercell's size, mostly in oxides and Ge. In r²SCAN a larger supercell changed 13 of 77 migration volumes by over 10% and 0.5 Å³, with a median of 19% among those. Ten of them were among the 32 in oxides, and two among the five in Ge.", "definitions": "Strain and stress are positive in tension. The conventional cell's a lies along x and its b in the plane of x and y, and tensors are listed as xx, yy, zz, yz, xz and xy. The elastic dipole is minus the formation energy's slope in the strain, with the atoms' chemical potentials fixed. The relaxation volume is that energy's slope in the pressure, where 1 Å³ is 6.24 meV/GPa. It's the crystal's change of volume at a fixed number of sites. An atom's listed neighbours are only its nearest, and may leave out bonds that are over about a tenth longer. A charged defect's values depend on where its electrons go, and have the Fermi level tied to the valence band's top unless they name the conduction band. Where a strain splits either edge, dipoles and slopes take its mean. The barrier is the saddle's energy over the lowest form's, which needn't lie beside it, and leaves out the defect's formation. The migration dipole is the saddle's less the mean over the lowest form's orientations, and a positive migration volume means that pressure raises the barrier. Under biaxial strain the crystal is a film on the named plane with a free face, and under uniaxial stress a bar along the named direction with free sides, both by linear elasticity. Slopes are for the printed orientation under each equivalent plane or direction. The series takes at each sign the one that lowers the energy most, as if the defect could turn, and does so for the form and the saddle separately, so it gives the easiest copy of this hop, which needn't be enough for long-range travel. The barrier's slopes hold only while a strain splits the lowest form's orientations by less than kT.", "notes": ["In its lowest form the added P has taken a site of C, and the lattice nearby has made room for the C that it ousted.", "By the search, a change of spin on the way could lower the barrier.", "Another saddle on the path lay within 0.15 eV of this one, and could become the highest under strain.", "This charge needn't be the stable one at a given Fermi level.", "The series changes the barrier by more than the margin at which the search met another path's top. No such rival was strained, so at the larger strains this needn't be the barrier to travel."], "host_crystal": {"space_group": "F-43m", "a_b_c_Å": {"r²SCAN": [4.357, 4.357, 4.357], "HSE06": [4.349, 4.349, 4.349], "PBEsol": [4.356, 4.356, 4.356]}, "volume_per_atom_Å3": {"r²SCAN": 10.34, "HSE06": 10.28, "PBEsol": 10.33}, "bulk_modulus_GPa": {"r²SCAN": 226, "HSE06": 232, "PBEsol": 221}, "elastic_constants_in_r²SCAN_GPa": {"C11": 413, "C12": 133, "C44": 260}, "band_gap_eV": {"r²SCAN": 1.72, "HSE06": 2.22, "PBEsol": 1.24}, "gap_under_pressure_meV_per_GPa": {"r²SCAN": -2.8, "HSE06": -2.6, "PBEsol": -4.0}}, "lowest_form": {"charge": 1, "net_spin_μB": 2, "structure_in_r²SCAN": {"point_group_within_0.04_Å": "m", "in_words": "One P has 4 Si at 2.16 to 2.18 Å, and lies on a site of C, which in the perfect crystal has 4 neighbours at a mean 1.89 Å. One C has 1 C at 1.37 Å and 2 Si at 1.79 Å, and lies 0.68 Å from a site of C, which in the perfect crystal has 4 neighbours at a mean 1.89 Å. One C has 1 C at 1.37 Å and 2 Si at 1.75 to 1.76 Å, and lies 0.69 Å from a site of C, which in the perfect crystal has 4 neighbours at a mean 1.89 Å. The host's other largest moves are Si by 0.44 Å and Si by 0.32 Å. The largest moments, in μB, are 0.54 on C, 0.54 on C, 0.10 on Si and 0.10 on Si.", "nearest_atoms_Å": ["C 0.60 -0.67 -0.61", "C 0.80 0.67 -0.80", "P -1.40 0.00 1.40", "Si 1.94 1.33 -1.94", "Si -0.30 1.51 0.30", "Si -0.49 -1.31 -1.87", "Si 1.87 -1.31 0.49", "Si -2.70 -1.26 0.22", "Si -0.22 -1.26 2.70", "Si -2.68 1.22 2.68"]}, "Bader_charges_and_volumes_in_r²SCAN": "P -2.14 e and 21.8 Å³; C -1.51 e and 11.8 Å³; C -1.58 e and 11.8 Å³; the perfect host's C -2.89 e and 16.4 Å³; the perfect host's Si +2.89 e and 4.2 Å³", "elastic_dipole_eV": {"r²SCAN": [30.5, 45.4, 30.5, -3.1, 0.6, 3.1], "HSE06": [30.7, 45.2, 30.7, -3.2, 0.6, 3.2], "PBEsol": [28.9, 42.1, 28.9, -3.8, 0.3, 3.8]}, "relaxation_volume_Å3": {"r²SCAN": 25.1, "HSE06": 24.5, "PBEsol": 24.1}, "relaxation_volume_with_the_Fermi_level_at_the_conduction_band_Å3": {"r²SCAN": 24.6, "HSE06": 24.1, "PBEsol": 23.5}}, "saddle": {"charge": 1, "net_spin_μB": 2, "structure_in_r²SCAN": {"point_group_within_0.04_Å": "1", "in_words": "One P lies between the sites, with 1 C at 1.63 Å, 1 Si at 2.02 Å and 1 Si at 2.17 Å. One C has 1 P at 1.63 Å and 2 Si at 1.79 to 1.84 Å, and lies 0.70 Å from a site of C, which in the perfect crystal has 4 neighbours at a mean 1.89 Å. The host's other largest moves are Si by 0.70 Å. The largest moments, in μB, are 0.58 on P, 0.31 on C and 0.12 on Si.", "nearest_atoms_Å": ["C 0.05 0.70 0.42", "P -0.05 -0.70 -0.42", "Si -1.32 1.37 1.36", "Si 1.04 1.41 -0.96", "Si -1.73 -1.36 -1.31", "Si 1.07 -1.10 1.39"]}, "Bader_charges_and_volumes_in_r²SCAN": "P -0.02 e and 13.6 Å³; C -2.51 e and 13.8 Å³", "elastic_dipole_eV": {"r²SCAN": [27.6, 29.6, 23.2, 9.8, 7.3, 7.5], "HSE06": [27.4, 30.1, 23.3, 9.7, 7.2, 7.0], "PBEsol": [26.0, 28.8, 22.1, 7.8, 6.0, 4.9]}, "relaxation_volume_Å3": {"r²SCAN": 19.0, "HSE06": 18.6, "PBEsol": 18.6}, "relaxation_volume_with_the_Fermi_level_at_the_conduction_band_Å3": {"r²SCAN": 18.5, "HSE06": 18.2, "PBEsol": 17.9}}, "hop": {"largest_moves_between_its_ends": "C by (-0.3, 0.8, -0.3) Å", "barrier_eV": {"r²SCAN": 2.42, "HSE06": 2.34, "PBEsol": 1.82}, "migration_dipole_eV": {"r²SCAN": [-7.9, -5.9, -12.2, 9.8, 7.3, 7.5], "HSE06": [-8.2, -5.4, -12.3, 9.7, 7.2, 7.0], "PBEsol": [-7.3, -4.5, -11.2, 7.8, 6.0, 4.9]}, "migration_volume_Å3": {"r²SCAN": -6.1, "HSE06": -6.0, "PBEsol": -5.6}, "slopes_of_the_barrier": {"meV_per_%_of_biaxial_strain": {"(0 0 1)": {"r²SCAN": 59, "HSE06": 54, "PBEsol": 40}, "(0 1 0)": {"r²SCAN": 163, "HSE06": 168, "PBEsol": 153}, "(1 0 0)": {"r²SCAN": 130, "HSE06": 122, "PBEsol": 106}}, "meV_per_%_of_strain_under_uniaxial_stress": {"[1 1 0]": {"r²SCAN": -39, "HSE06": -38, "PBEsol": -25}, "[1 -1 0]": {"r²SCAN": 101, "HSE06": 95, "PBEsol": 67}, "[1 0 -1]": {"r²SCAN": 154, "HSE06": 157, "PBEsol": 138}, "[0 1 1]": {"r²SCAN": -23, "HSE06": -27, "PBEsol": -18}, "[0 1 -1]": {"r²SCAN": 161, "HSE06": 156, "PBEsol": 130}, "[1 0 1]": {"r²SCAN": 18, "HSE06": 21, "PBEsol": 25}}}, "classical_rates_with_an_assumed_prefactor_of_1e13_per_s": {"at_400_°C": {"log10_of_hops_per_s": {"r²SCAN": -5.1, "HSE06": -4.5, "PBEsol": -0.6}, "factor_at_1_GPa_of_pressure": {"r²SCAN": 1.9, "HSE06": 1.9, "PBEsol": 1.8}, "range_of_the_methods_in_decades": 4.5}, "at_1000_°C": {"log10_of_hops_per_s": {"r²SCAN": 3.4, "HSE06": 3.8, "PBEsol": 5.8}, "factor_at_1_GPa_of_pressure": {"r²SCAN": 1.4, "HSE06": 1.4, "PBEsol": 1.4}, "range_of_the_methods_in_decades": 2.4}}}, "agreement_of_the_methods": "Each of the defect's volumes and slopes has 3 methods. Of the 14 that aren't close to zero, they agree on every sign, and their range is a median 15% of the largest size.", "series_in_r²SCAN": {"hydrostatic_pressure": {"volume_change_%": [-1.5, 0.0, 1.5], "pressure_GPa": [3.5, 0.0, -3.29], "lowest_form": {"mean_distance_from_P_to_its_4_nearest_Si_Å": [2.158, 2.168, 2.178]}, "saddle": {"mean_distance_from_P_to_its_1_nearest_C_Å": [1.631, 1.634, 1.637]}, "barrier_eV": [2.29, 2.421, 2.55]}, "biaxial_strain_on_(0 0 1)_unless_another_is_named": {"strain_%": [-2.0, -1.0, 0.0, 1.0, 2.0], "stress_GPa": [-9.86, -4.76, 0.0, 4.44, 8.59], "volume_change_per_unit_strain": 1.35, "lowest_form": {"plane": ["(0 1 0)", "(0 1 0)", null, "(0 0 1)", "(0 0 1)"], "mean_distance_from_P_to_its_4_nearest_Si_Å": [2.151, 2.159, 2.168, 2.177, 2.186]}, "saddle": {"plane": ["(0 1 0)", "(0 1 0)", null, "(0 0 1)", "(0 0 1)"], "mean_distance_from_P_to_its_1_nearest_C_Å": [1.627, 1.63, 1.634, 1.638, 1.644]}, "barrier_eV": [2.408, 2.418, 2.421, 2.56, 2.695]}, "uniaxial_stress_along_[1 1 0]_unless_another_is_named": {"strain_%": [-1.0, 0.0, 1.0], "stress_GPa": [-5.02, 0.0, 4.75], "volume_change_per_unit_strain": 0.72, "lowest_form": {"direction": ["[1 0 -1]", null, "[1 1 0]"], "mean_distance_from_P_to_its_4_nearest_Si_Å": [2.164, 2.168, 2.173]}, "saddle": {"direction": ["[0 1 -1]", null, "[1 1 0]"], "mean_distance_from_P_to_its_1_nearest_C_Å": [1.631, 1.634, 1.635]}, "barrier_eV": [2.354, 2.421, 2.451]}}, "run_times": ["r²SCAN relaxation and search for lower states of the perfect supercell, in the DFT code (256 atoms): 128 s on 8 vCPUs (AMD EPYC).", "r²SCAN relaxation and search for lower states, in the DFT code (257 atoms): 1,379 s on 8 vCPUs (AMD EPYC).", "r²SCAN relaxations and searches for lower states under strain of the perfect supercell, in the DFT code, 6 runs (256 atoms): 185 to 572 s each on 8 vCPUs (AMD EPYC).", "r²SCAN relaxations and searches for lower states under strain, in the DFT code (257 atoms): 2,051 s on 8 vCPUs (AMD EPYC).", "r²SCAN saddle search and search for lower states, in the DFT code (257 atoms): 4,169 s on 8 vCPUs (Intel Xeon).", "r²SCAN saddle searches and searches for lower states under strain, in the DFT code (257 atoms): 2,554 s on 8 vCPUs (AMD EPYC 9755).", "HSE06 relaxation and search for lower states of the perfect supercell, in the DFT code (256 atoms): 32 s on one H200.", "HSE06 relaxation and search for lower states, in the DFT code (257 atoms): 28 s on one H100.", "HSE06 saddle search and search for lower states, in the DFT code (257 atoms): 48 s on one H100.", "PBEsol relaxation and search for lower states of the perfect supercell, in the DFT code (256 atoms): 73 s on 8 vCPUs (AMD EPYC).", "PBEsol relaxation and search for lower states, in the DFT code (257 atoms): 234 s on 8 vCPUs (AMD EPYC).", "PBEsol saddle search and search for lower states, in the DFT code (257 atoms): 436 s on 8 vCPUs (AMD EPYC)."]}